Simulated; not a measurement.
{"formula": "Hf2TiS6", "space_group": "C2/m", "property": "band gap under pressure", "method": {"name": "r²SCAN+rVV10, from cells of slightly less and more volume with the shape and atoms relaxed, at 0 K", "program": "dft", "known_error": "In our tests of r²SCAN on nine mostly stiff crystals without moments, the gap's dE/d ln V was on average 1.0 eV from the measured one and its dE/dP 7 meV per GPa, though a soft crystal's error per GPa can be many times that."}, "notes": ["Its molecules, chains or layers are only weakly bound to one another, so the modulus, and any slope per GPa, is rough.", "The slopes leave out spin–orbit coupling, which can change them."], "caution": "The crystal's structure or ground state is in some doubt; see the notes after the results.", "structure": {"cell": {"a": 13.21, "b": 3.564, "c": 8.495, "beta": 105.65}, "sites": [["Hf", "4i", 0.3342, 0, 0.6719], ["Ti", "2a", 0, 0, 0], ["S", "4i", 0.0262, 0, 0.2949], ["S", "4i", 0.306, 0, 0.3623], ["S", "4i", 0.3689, 0, 0.9778]], "relaxed_in": "r²SCAN+rVV10", "starting_structure": "a calculated one from the Alexandria database"}, "values": {"gap_slope_with_pressure_meV_per_GPa": -133, "gap_slope_with_log_volume_eV": 4.05, "least_direct_gap_slope_with_log_volume_eV": 4.07, "hydrostatic_bulk_modulus_GPa": 30.5}, "ground_state": {"method": "r²SCAN+rVV10", "program": "dft", "energy_above_hull_meV_per_atom": 14, "band_gap_eV": 0.7, "band_gap_with_spin_orbit_eV": 0.69, "magnetic_order": "none"}, "notes_on_the_results": {"notes": ["With 2% less and more volume (steps of 0.02 in ln V), and the shape and atoms relaxed, the pressure changes by +0.68 and −0.54 GPa, which is a bulk modulus of 30.5 GPa. Each 1% of volume changes a by 0.61%, b by 0.13% and c by 0.41%, and the angles too.", "The r²SCAN+rVV10 gap changes by −84 meV when squeezed and by +78 meV when stretched, so dE/d ln V is 4.05 eV and dE/dP is −133.0 meV per GPa.", "The least direct gap changes by −90 meV when squeezed and by +72 meV when stretched, so its dE/d ln V is 4.07 eV and its dE/dP is −133.7 meV per GPa.", "The remaining notes are on the crystal's structure and ground state.", "At its size, the gap in r²SCAN+rVV10 is typically 20 to 40% too narrow, by our tests, and can be under half the real one."]}, "run_times": {"this_property": ["r²SCAN+rVV10 relaxation in a fixed cell, 9 runs (9 atoms, 225 k-points): from 10 s (1 step) to 22 s (6 steps) on 16 vCPUs (AMD EPYC), summing to 2.1 min.", "r²SCAN+rVV10 single point with band energies, 3 runs (9 atoms, 120 k-points): from 7 s to 9 s (both of those: bands at 66 k-points) on 16 vCPUs (AMD EPYC), summing to 24 s.", "Together these used 40 vCPU-minutes."]}}